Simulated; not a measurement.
{"formula": "Y4Al2O9", "space_group": "P2_1/c", "property": "surface energy and band edges", "of": {"face": "(2 0 -1)", "termination": "Y4Al2O9, with Y4Al2O9 at 1.84 Å beneath it as cut"}, "method": {"name": "r²SCAN on a slab", "program": "dft", "known_error": "In our r²SCAN tests on ten faces, ionisation energies were 0.8 eV too low on average and up to 1.7 (MgO and ZnO), and seven faces' affinities 0.4 eV off on average and up to 1.2; the surface energy is untested."}, "notes": ["The band edges are the crystal's own, and leave out the face's states in the gap.", "The cut breaks 14.5 Y–O (2.20 to 2.54 Å) and 1.8 Al–O (1.76 Å) bonds per nm², for the two new faces together.", "The slab is bare and stoichiometric. A learned potential (PET-OMat) chose its cut and starting positions, from which r²SCAN relaxed it, with its middle held. A reconstruction may have been missed.", "The remaining notes are on the crystal's structure and ground state.", "The gap in r²SCAN is typically 20 to 30% too narrow, by our tests."], "caution": "Some of these results are doubtful; see the notes after them.", "structure": {"cell": {"a": 7.347, "b": 10.415, "c": 11.135, "beta": 108.35}, "sites": [["Y", "4e", 0.0852, 0.117, 0.4117], ["Y", "4e", 0.2321, 0.6118, 0.7131], ["Y", "4e", 0.2764, 0.0941, 0.8051], ["Y", "4e", 0.4092, 0.6326, 0.0587], ["Al", "4e", 0.0883, 0.6801, 0.3842], ["Al", "4e", 0.4551, 0.1748, 0.1243], ["O", "4e", 0.0258, 0.5244, 0.3293], ["O", "4e", 0.0332, 0.2286, 0.7477], ["O", "4e", 0.1134, 0.7366, 0.5366], ["O", "4e", 0.1891, 0.0033, 0.6064], ["O", "4e", 0.3185, 0.7228, 0.3824], ["O", "4e", 0.3218, 0.2366, 0.9779], ["O", "4e", 0.3334, 0.0002, 0.3911], ["O", "4e", 0.4329, 0.0104, 0.1414], ["O", "4e", 0.4759, 0.2418, 0.7659]], "relaxed_in": "r²SCAN", "starting_structure": "a calculated one from the Materials Project", "slab": {"atoms": 300, "thickness_A": 18.4, "surface_cell": {"a": 10.41, "b": 21.14, "gamma": 90.0}}}, "values": {"surface_energy_J_per_m2": 1.41, "ionisation_energy_eV": 5.94, "electron_affinity_eV": 0.79, "gap_at_face_eV": 3.71, "filled_surface_states_above_valence_top_eV": 0.84, "empty_surface_states_below_conduction_bottom_eV": 0.6, "tensile_surface_stress_averaged_over_directions_N_per_m": 0.5, "outer_atoms_move_out_from_slab_middle_A": {"O": {"least": -0.52, "greatest": 0.17}, "Al": {"least": -0.34, "greatest": 0.0}, "Y": -0.19}}, "ground_state": {"method": "r²SCAN", "program": "dft", "energy_above_hull_meV_per_atom": 22, "magnetic_order": "none"}, "notes_on_the_results": {"notes": ["The lowest of the face's empty states lies only 1.39 eV under the vacuum level, and so may reach well outside the face.", "A calculation of the band edges in HSE06 failed."]}, "run_times": {"this_property": ["The learned potential PET-OMat, first guess at the structure, which DFT may not use (60 atoms): 20 s on 4 vCPUs (AMD EPYC).", "The learned potential PET-OMat, screening and relaxations of candidate slabs, 5 runs: from 7 s (at most 128 atoms) to 16 min (at most 128 atoms, 8 faces) on 16 vCPUs, summing to 37 min.", "r²SCAN relaxation in a fixed cell, 6 runs (cell with vacuum): from 88 s (120 atoms, 4 k-points, 6 steps) to 4.0 min (300 atoms, 2 k-points, 7 steps) on 16 vCPUs (AMD EPYC), summing to 15 min.", "r²SCAN single point, 12 runs: from 17 s (60 atoms, 24 k-points) to 2.0 min (180 atoms, 6 k-points, cell with vacuum) on 16 vCPUs (AMD EPYC), summing to 11 min.", "r²SCAN single point with band energies, 4 runs: from 13 s (60 atoms, 12 k-points, bands at 1 k-point) to 6.5 min (300 atoms, 2 k-points, bands at 10 k-points, cell with vacuum) on 16 vCPUs (AMD EPYC), summing to 13 min.", "r²SCAN single point with band energies (60 atoms, 6 k-points, bands at 1 k-point): 26 s on 4 vCPUs (AMD EPYC).", "HSE06 single point with band energies (60 atoms, 6 k-points, bands at 1 k-point): 36 s on 32 vCPUs (AMD EPYC).", "HSE06 single point, 2 runs (120 atoms, 2 k-points, cell with vacuum): 20 to 79 min each on 32 vCPUs (AMD EPYC).", "HSE06 single point, out of memory (180 atoms, 2 k-points, cell with vacuum): 86 s on 16 vCPUs (AMD EPYC).", "Together these used 73 vCPU-hours.", "These runs were for 3 cuts of its faces together."]}}